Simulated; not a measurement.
{"formula": "CaHfTi2O7", "space_group": "P-1", "property": "point defect", "of": {"defect": "Hf on Ti's site", "site": ["Ti", "2i", 0.0838, 0.4774, 0.2531]}, "method": {"name": "HSE06 supercell at one k-point, with the atoms held where r²SCAN left them after a search in PBEsol, and corrected for its size", "program": "VASP 6.6.1, with our DFT code for the band gap and the permittivities, and pydefect 0.10.1 for the correction"}, "notes": ["Where Hf has a partly filled d or f shell, its levels are less sure, since its structures and spins come from semilocal functionals, and a hybrid too can misplace such a shell.", "An electron that might trap itself beside it wasn't sought. Only the nearest neighbours are listed, so longer bonds may be left out.", "In such a compound of Ti, HSE06's gap may be too wide as well as too narrow, and the levels' depths err with it.", "The remaining notes are on the crystal's structure and ground state.", "In a wide-gap oxide of Ti, V, Nb, Ta, Mo or W, the gap in r²SCAN is typically 0 to 15% below the measured edge of absorption, by our tests."], "caution": "Some of these results are doubtful; see the notes after them.", "structure": {"cell": {"a": 7.188, "b": 7.216, "c": 11.335, "alpha": 81.03, "beta": 80.87, "gamma": 60.64}, "sites": [["Ca", "2i", 0.0002, 0.2451, 0.0095], ["Ca", "2i", 0.2527, 0.4995, 0.4998], ["Hf", "2i", 0.2544, 0.9989, 0.4756], ["Hf", "2i", 0.4993, 0.7551, 0.9739], ["Ti", "2i", 0.0838, 0.4774, 0.2531], ["Ti", "2i", 0.1272, 0.8768, 0.2454], ["Ti", "2i", 0.3589, 0.6341, 0.7475], ["Ti", "2i", 0.374, 0.1287, 0.7515], ["O", "2i", 0.0381, 0.882, 0.4178], ["O", "2i", 0.0666, 0.2226, 0.7858], ["O", "2i", 0.0775, 0.838, 0.7825], ["O", "2i", 0.1111, 0.3256, 0.4015], ["O", "2i", 0.1655, 0.3927, 0.1032], ["O", "2i", 0.2111, 0.8764, 0.0706], ["O", "2i", 0.2444, 0.4458, 0.7219], ["O", "2i", 0.2991, 0.5553, 0.2784], ["O", "2i", 0.3397, 0.9248, 0.2933], ["O", "2i", 0.3774, 0.1166, 0.5823], ["O", "2i", 0.3798, 0.705, 0.5734], ["O", "2i", 0.3808, 0.1247, 0.9207], ["O", "2i", 0.3841, 0.5344, 0.9163], ["O", "2i", 0.4438, 0.8353, 0.792]], "relaxed_in": "r²SCAN", "starting_structure": "a guess, made by putting other elements into another crystal's structure, and relaxing or resizing it with learned potentials"}, "values": {"host_band_gap_eV": 4.63, "stable_charges": null, "transition_levels": [{"charges": "+1/0", "above_valence_band_eV": null, "below_conduction_band_eV": null}]}, "ground_state": {"method": "r²SCAN", "program": "our DFT code", "energy_above_hull_meV_per_atom": 0, "magnetic_order": "none"}, "notes_on_the_results": {"notes": ["Charges from +2 to −2 were calculated, in a supercell of 132 atoms whose images lie 12.4 Å apart. There, at one mean-value k-point, away from Γ, VASP relaxed 21 defect structures with PBEsol, and then, with r²SCAN, the best at each charge that the defect held. A relaxation stops, often at its first step in the second functional, once it is predicted to gain under 4 meV more in the first or 8 meV in the second, and that gain is counted. One that runs out of steps may have up to 50 meV left. The size correction (after Kumagai and Oba) uses a static permittivity of 37 to 56 by axis. Of three sites it is on the one that is lowest at a charge of 0, by 0.05 and 0.19 eV in PBEsol. Its other charges were started only there, and on another site its levels may differ. Of the four sites that Ti has, only three were calculated.", "VASP then ran HSE06 on two of the defect's structures and on the perfect cell, with the atoms held. Those are the states that were stable in r²SCAN or might become so, with any other spin that lay lowest in PBEsol but that neither of the two could hold, and the hybrid hasn't tested any other charge. The valence-band top is the perfect cell's highest level, moved by r²SCAN's step from its k-point to the true top, and the gap of 4.6 eV is HSE06's by our DFT code. These values leave out spin–orbit coupling, which hardly changes the ground state's gap.", "The study in r²SCAN has these doubts. A hole traps itself beside it by 0.81 eV, and in the perfect crystal by 0.81 eV, so the defect hardly binds it, and the energy and levels at a charge of +1 aren't counted. The hybrid ran only on its structures, so a level beside a charge of +1 isn't settled here either.", "As the Fermi level rises through the gap, the defect's charge seems to go from +1 to 0. (+1/0) isn't settled, and came out 0.75 eV above the valence-band top and 3.88 eV below the conduction-band bottom. No negative state was found to be stable in the gap.", "Counting from the valence-band top, the study from r²SCAN's energies, in the same gap, has (+1/0) at 0.81 eV. That study's energy at a charge of +1 isn't plain r²SCAN's, whose self-interaction tends to spread a carrier. The trapped hole's energy is taken from its orbital, as calculated in the same structure without that carrier. Not all of that study's levels are settled.", "At a charge of 0, it has 6 O at 1.95 to 2.37 Å, where Ti had 5 O at 1.81 to 2.12 Å, and lies 0.4 Å off the site. At a charge of +1, with one unpaired electron and 85% of the atoms' spin on two O, it has 6 O at 1.95 to 2.33 Å, where Ti had 5 O at 1.81 to 2.12 Å, and lies 0.4 Å off the site.", "With self-interaction taken out, the study in r²SCAN traps a hole 0.81 eV from the valence-band top, at a charge of +1. Methods can differ by half an eV or more on such a carrier, even on one structure."], "on_the_method": {"known_error": "This sort of defect wasn't checked systematically, but donors' levels deeper than 0.1 eV were 0.3 eV from measured ones on average, and anion vacancies' 0.5 eV."}}, "run_times": {"this_property": ["Our DFT code, r²SCAN single point (44 atoms, 24 k-points): 7 s on 16 vCPUs (AMD EPYC).", "Our DFT code, HSE06 single point with band energies (44 atoms, 12 k-points, bands at 5 k-points): 4.2 min on 16 vCPUs (AMD EPYC).", "Our DFT code, r²SCAN single point with band energies (44 atoms, 48 k-points, bands at 4 k-points): 13 s on 16 vCPUs (AMD EPYC).", "Our DFT code, r²SCAN DFPT Γ-point phonons, permittivity and Born charges with their ground state (44 atoms, 24 k-points, further k-points of its own for the field's response): 12 min on 16 vCPUs (Intel Xeon).", "pydefect, finite-size charge corrections, 31 runs: 2 to 5 s each on 4 vCPUs, summing to 80 s.", "Its runs, timed or not, include those on the perfect crystal, and the semilocal search for the defect's structures."]}}